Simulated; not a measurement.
{"formula": "Ag2In2SeS3", "space_group": "C2", "property": "point defect", "of": {"defect": "Sr on Ag's site"}, "method": {"name": "HSE06 supercell at one k-point, with the atoms held where r²SCAN+rVV10 left them after a search in PBEsol, and corrected for its size", "program": "VASP 6.6.1, with our DFT code for the band gap and the permittivities, and pydefect 0.10.1 for the correction", "known_error": "Twenty donors' levels were 0.13 eV from measured ones on average, but the eight deeper than 0.1 eV were 0.3 off and the worst 1.2."}, "notes": ["Charges from +1 to −1 were calculated, in a supercell of 48 atoms whose images lie 10.9 Å apart. There, at one mean-value k-point, away from Γ, VASP relaxed eleven defect structures with PBEsol, and then, with r²SCAN+rVV10, the best at each charge that the defect held. A relaxation stops, often at its first step in the second functional, once it is predicted to gain under 4 meV more in the first or 8 meV in the second, and that gain is counted. One that runs out of steps may have up to 50 meV left. The size correction (after Kumagai and Oba) uses a static permittivity of 9.8 to 10.5 by axis.", "Only the nearest neighbours are listed, so longer bonds may be left out.", "A shallow level's depth isn't the hybrid's own, since the model takes its mass and permittivity from the study in r²SCAN.", "The remaining notes are on the crystal's structure and ground state.", "r²SCAN+rVV10 puts Cu's and Ag's filled d levels too high, so such a compound's gap is typically 0.6 to 1.1 eV too narrow, and can close."], "caution": "Some of these results are doubtful; see the notes after them.", "structure": {"cell": {"a": 12.827, "b": 5.879, "c": 5.974, "beta": 117.4}, "sites": [["Ag", "4c", 0.1346, 0, 0.8647], ["In", "4c", 0.1251, 0.4866, 0.377], ["Se", "2a", 0, 0.7459, 0], ["S", "2b", 0, 0.2502, 0.5], ["S", "4c", 0.2479, 0.2338, 0.2631]], "relaxed_in": "r²SCAN+rVV10", "starting_structure": "a calculated one from the Open Quantum Materials Database"}, "values": {"host_band_gap_eV": 1.34, "stable_charges": [1, 0], "transition_levels": [{"charges": "+1/0", "above_valence_band_eV": 1.33, "below_conduction_band_eV": 0.02, "kind": "shallow donor"}]}, "ground_state": {"method": "r²SCAN+rVV10", "program": "our DFT code", "energy_above_hull_meV_per_atom": 7, "magnetic_order": "none"}, "notes_on_the_results": {"notes": ["VASP then ran HSE06 on two of the defect's structures and on the perfect cell, with the atoms held. Those are the states that were stable in r²SCAN or might become so, and the hybrid hasn't tested any other charge. The valence-band top is the perfect cell's highest level, moved by r²SCAN's step from its k-point to the true top, and the gap of 1.3 eV is HSE06's by our DFT code.", "As the Fermi level rises through the gap, the defect's charge goes from +1 to 0. (+1/0) is shallow: no deeper state of its electron was found, and a hydrogen-like model with a calculated band mass of 0.13 free-electron masses binds it by roughly 0.018 eV. No negative state was found to be stable in the gap.", "Counting from the valence-band top, the study from r²SCAN+rVV10's energies, in the same gap, has (+1/0) shallow, about 0.018 eV from the conduction-band bottom by a hydrogen-like model.", "At a charge of +1, it has 3 S at 2.79 to 2.84 Å and 1 Se at 2.98 Å, where Ag had 3 S at 2.53 Å and 1 Se at 2.67 Å, and lies 0.3 Å off the site.", "In HSE06 some of the charge is in a band at a charge of 0, so that state is left out.", "At a charge of −1 the extra electrons spread widely from each of the search's usual starting structures that settled in PBEsol, whose conduction band lies too low. So four distorted starting structures were relaxed again at a k-point where that band lies 0.54 eV higher. None gave a settled structure with those electrons localised in the gap. A DX centre isn't ruled out.", "These further numbers aren't settled. A state at a charge of 0 isn't counted, since some of the charge is in a band. If it is counted, then by HSE06's own states, at +1 and 0, (+1/0) lies 0.70 eV inside the conduction band. The energy of so spread an electron depends on the cell. At its one k-point, the perfect crystal's lowest empty level lies 0.95 eV above the conduction-band bottom, and the electron gains up to 0.11 eV by exchange with itself."]}, "run_times": {"this_property": ["Our DFT code, r²SCAN single point, 2 runs (8 atoms): 11 s (48 k-points) and 28 s (200 k-points) on 4 vCPUs (AMD EPYC).", "Our DFT code, r²SCAN single point with band energies (8 atoms, 128 k-points, bands at 194 k-points): 14 s on 16 vCPUs (AMD EPYC).", "Our DFT code, r²SCAN single point with band energies, 2 runs (8 atoms): 16 s (128 k-points, bands at 5 k-points) and 19 s (5×5×5 k-mesh, bands at 4 k-points) on 4 vCPUs (AMD EPYC).", "Our DFT code, HSE06 single point with band energies (8 atoms, 75 k-points, bands at 1 k-point): 1.7 min on 16 vCPUs (AMD EPYC).", "Our DFT code, r²SCAN DFPT Γ-point phonons, permittivity and Born charges with their ground state (8 atoms, 200 k-points, further k-points of its own for the field's response): 1.9 min on 16 vCPUs (AMD EPYC).", "pydefect, finite-size charge corrections, 11 runs: 3 to 5 s each on 4 vCPUs (AMD EPYC), summing to 35 s.", "Its runs, timed or not, include those on the perfect crystal, and the semilocal search for the defect's structures."]}}